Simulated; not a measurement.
{"formula": "Y2Be2SiO7", "space_group": "P-42_1m", "property": "Raman spectrum", "method": {"name": "harmonic modes at Γ, from force constants, Born charges and Raman tensors by perturbation theory in r²SCAN, with Placzek's formula for a powder's areas at 532 nm and 300 K, off resonance", "program": "The DFT code, with our own scripts for the modes, their symmetries and their areas", "known_error": "In our tests on 40 insulators, half of 110 measured Raman lines were met within 1.4%, and nine in ten within 7%; the line of largest area was the one that is measured strongest in 8 of 10 crystals (whose spectra we took from memory), and no efficiency was set against a measured one."}, "notes": ["Strongest means of largest area. Widths aren't calculated, and a narrow line may stand taller.", "Only a few kinds of bond are examined in naming a mode's motion, so it may also stretch others.", "Stability away from Γ wasn't calculated.", "The remaining notes are on the crystal's structure and ground state.", "The gap in r²SCAN is typically 20 to 30% too narrow, by our tests."], "caution": "Some of these results are doubtful; see the notes after them.", "structure": {"cell": {"a": 7.285, "c": 4.754}, "sites": [["Y", "4e", 0.1591, 0.6591, 0.4932], ["Be", "4e", 0.3631, 0.8631, 0.0407], ["Si", "2a", 0, 0, 0], ["O", "2c", 0, 0.5, 0.8186], ["O", "4e", 0.3584, 0.8584, 0.7087], ["O", "8f", 0.0814, 0.1626, 0.8007]], "relaxed_in": "r²SCAN", "starting_structure": "a measured one from the Crystallography Open Database"}, "values": {"lines_allowed_by_symmetry": 45, "strongest_line_cm-1": 922, "strongest_line_percent_of_area": 15, "strongest_line_efficiency_1e-9_per_cm_per_sr": 12, "total_efficiency_1e-9_per_cm_per_sr": 82, "lines": [{"frequency_cm-1": 115, "symmetry": "E", "area_percent_of_strongest": 8, "kinetic_energy_and_motion": "Y 70%, O 25%"}, {"frequency_cm-1": 116, "symmetry": "B1", "area_percent_of_strongest": 10, "kinetic_energy_and_motion": "Y 92%"}, {"frequency_cm-1": 153, "symmetry": "A1", "area_percent_of_strongest": 4, "kinetic_energy_and_motion": "Y 98%"}, {"frequency_cm-1": 187, "symmetry": "E", "area_percent_of_strongest": 7, "kinetic_energy_and_motion": "Y 76%, O 17%"}, {"frequency_cm-1": 198, "symmetry": "E", "area_percent_of_strongest": 3, "kinetic_energy_and_motion": "Y 45%, O 41%"}, {"frequency_cm-1": 203, "symmetry": "A1", "area_percent_of_strongest": "<1", "kinetic_energy_and_motion": "Y 76%, O 21%"}, {"frequency_cm-1": 243, "symmetry": "B1", "area_percent_of_strongest": "<1", "kinetic_energy_and_motion": "O 62%, Si 32%"}, {"frequency_cm-1": 247, "symmetry": "B2", "area_percent_of_strongest": 3, "kinetic_energy_and_motion": "Y 44%, O 44%"}, {"frequency_cm-1": 257, "symmetry": "E", "area_percent_of_strongest": 10, "kinetic_energy_and_motion": "O 46%, Y 41%"}, {"frequency_cm-1": 280, "symmetry": "E", "area_percent_of_strongest": 9, "kinetic_energy_and_motion": "O 80%"}, {"frequency_cm-1": 284, "symmetry": "B2", "area_percent_of_strongest": 6, "kinetic_energy_and_motion": "Y 84%"}, {"frequency_cm-1": 296, "symmetry": "E", "area_percent_of_strongest": 29, "kinetic_energy_and_motion": "O 89%"}, {"frequency_cm-1": 297, "symmetry": "A1", "area_percent_of_strongest": 1, "kinetic_energy_and_motion": "O 79%, Y 19%"}, {"frequency_cm-1": 299, "symmetry": "B1", "area_percent_of_strongest": 91, "kinetic_energy_and_motion": "O 90%"}, {"frequency_cm-1": 340, "symmetry": "E", "area_percent_of_strongest": 13, "kinetic_energy_and_motion": "O 91%"}, {"frequency_cm-1": 343, "symmetry": "A1", "area_percent_of_strongest": 3, "kinetic_energy_and_motion": "O 83%"}, {"frequency_cm-1": 372, "symmetry": "A1", "area_percent_of_strongest": 32, "kinetic_energy_and_motion": "O 95%"}, {"frequency_cm-1": 382, "symmetry": "E", "area_percent_of_strongest": 42, "kinetic_energy_and_motion": "O 89%"}, {"frequency_cm-1": 383, "symmetry": "B2", "area_percent_of_strongest": 9, "kinetic_energy_and_motion": "O 64%, Si 16%"}, {"frequency_cm-1": 399, "symmetry": "B1", "area_percent_of_strongest": 39, "kinetic_energy_and_motion": "O 86%"}, {"frequency_cm-1": 408, "symmetry": "E", "area_percent_of_strongest": 10, "kinetic_energy_and_motion": "O 68%, Si 27%"}, {"frequency_cm-1": 427, "symmetry": "B2", "area_percent_of_strongest": 29, "kinetic_energy_and_motion": "O 92%"}, {"frequency_cm-1": 463, "symmetry": "E", "area_percent_of_strongest": 33, "kinetic_energy_and_motion": "O 70%, Be 16%"}, {"frequency_cm-1": 465, "symmetry": "B2", "area_percent_of_strongest": 9, "kinetic_energy_and_motion": "O 81%, Be 16%"}, {"frequency_cm-1": 490, "symmetry": "E", "area_percent_of_strongest": 5, "kinetic_energy_and_motion": "O 82%"}, {"frequency_cm-1": 499, "symmetry": "A1", "area_percent_of_strongest": 37, "kinetic_energy_and_motion": "O 98%"}, {"frequency_cm-1": 527, "symmetry": "B1", "area_percent_of_strongest": "<1", "kinetic_energy_and_motion": "O 70%, Be 22%"}, {"frequency_cm-1": 559, "symmetry": "B2", "area_percent_of_strongest": 1, "kinetic_energy_and_motion": "O 79%, Si 18%"}, {"frequency_cm-1": 571, "symmetry": "E", "area_percent_of_strongest": 3, "kinetic_energy_and_motion": "O 71%, Si 17%"}, {"frequency_cm-1": 580, "symmetry": "E", "area_percent_of_strongest": "<1", "kinetic_energy_and_motion": "O 56%, Be 44%"}, {"frequency_cm-1": 638, "symmetry": "B1", "area_percent_of_strongest": 1, "kinetic_energy_and_motion": "Be 64%, O 26%; stretches Be–O"}, {"frequency_cm-1": 641, "symmetry": "A1", "area_percent_of_strongest": 10, "kinetic_energy_and_motion": "O 94%"}, {"frequency_cm-1": 643, "symmetry": "B2", "area_percent_of_strongest": "<1", "kinetic_energy_and_motion": "O 95%"}, {"frequency_cm-1": 685, "symmetry": "E", "area_percent_of_strongest": "<1", "kinetic_energy_and_motion": "Be 55%, O 41%; stretches Be–O"}, {"frequency_cm-1": 759, "symmetry": "A1", "area_percent_of_strongest": 3, "kinetic_energy_and_motion": "Be 78%, O 21%; stretches Be–O"}, {"frequency_cm-1": 779, "symmetry": "E", "area_percent_of_strongest": "<1", "kinetic_energy_and_motion": "Be 58%, O 41%; stretches Be–O"}, {"frequency_cm-1": 796, "symmetry": "B2", "area_percent_of_strongest": 4, "kinetic_energy_and_motion": "Be 76%, O 23%; stretches Be–O"}, {"frequency_cm-1": 880, "symmetry": "A1", "area_percent_of_strongest": 58, "kinetic_energy_and_motion": "Be 59%, O 41%; stretches Be–O"}, {"frequency_cm-1": 901, "symmetry": "B2", "area_percent_of_strongest": 15, "kinetic_energy_and_motion": "Be 78%, O 18%; stretches Be–O"}, {"frequency_cm-1": 918, "symmetry": "B1", "area_percent_of_strongest": 8, "kinetic_energy_and_motion": "O 61%, Si 39%; stretches Si–O"}, {"frequency_cm-1": 921, "symmetry": "E", "area_percent_of_strongest": 6, "kinetic_energy_and_motion": "O 46%, Be 40%; stretches Be–O"}, {"frequency_cm-1": 922, "symmetry": "A1", "area_percent_of_strongest": 100, "kinetic_energy_and_motion": "O 68%, Be 32%"}, {"frequency_cm-1": 925, "symmetry": "E", "area_percent_of_strongest": 30, "kinetic_energy_and_motion": "O 56%, Si 40%; stretches Si–O"}, {"frequency_cm-1": 975, "symmetry": "B2", "area_percent_of_strongest": 1, "kinetic_energy_and_motion": "O 57%, Si 32%; stretches Si–O"}, {"frequency_cm-1": 1023, "symmetry": "E", "area_percent_of_strongest": 3, "kinetic_energy_and_motion": "O 58%, Si 24%, Be 18%; stretches Si–O and Be–O"}], "optical_modes_by_where_symmetry_allows_them": {"Raman": "10A1 + 7B1", "Raman and infrared": "10B2 + 18E", "neither Raman nor infrared": "6A2"}, "mean_electronic_permittivity": 3.39}, "ground_state": {"method": "r²SCAN", "program": "dft", "energy_above_hull_meV_per_atom": 0, "magnetic_order": "none"}, "notes_on_the_results": {"notes": ["The line at 299 cm⁻¹ is 91% as strong as the strongest, so a small error could make them change places.", "In the vibration at 922 cm⁻¹, with the largest move of an atom taken as 0.1 Å, the first-order changes of length include −0.07 to +0.11 Å for Be–O (1.56 to 1.69 Å long, and changing most at 1.56), +0.07 Å for Si–O (1.63 Å long) and −0.05 to +0.01 Å for Y–O (2.25 to 2.63 Å long, and changing most at 2.35).", "For the three strongest lines, the sites with at least 15% of the kinetic energy are: O3 (65%) and Be (32%) in the A1 line at 922 cm⁻¹; O2 (82%) in the B1 line at 299 cm⁻¹; Be (59%) and O3 (28%) in the A1 line at 880 cm⁻¹. An element's sites are numbered in the structure's order.", "Polar modes are given at their transverse frequencies, with only the Raman area that is scattered within about 15 cm⁻¹ of those. Their longitudinal and oblique waves scatter at other frequencies, up to 1101 cm⁻¹, and are left out of the lines, the total and the shares."]}, "run_times": {"this_property": ["r²SCAN DFPT Γ-point phonons, permittivity and Born charges with their ground state (24 atoms, 48 k-points, further k-points of its own for the field's response): 51 s on 16 vCPUs (AMD EPYC).", "r²SCAN DFPT Raman tensors and χ⁽²⁾ with their ground state (24 atoms, 36 k-points, further k-points of its own for the field's response): 50 s on 16 vCPUs (Intel Xeon).", "Together these used 27 vCPU-minutes."]}}